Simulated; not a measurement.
{"material": "amorphous Si₄₈Al₃₂Y₂₀ oxide", "nominal_atomic_percent": {"Al": 11.68, "O": 63.5, "Si": 17.52, "Y": 7.3}, "how_its_cells_were_made": "The learned potential PET-MAD-S 1.6 cooled 6 melts of about 100 atoms (starting temperature 3700 to 4200 K) at 82 to 92 K/ps, with its pressure corrected to DFT's, to 45% of their starting temperature, and then to 300 K in a few ps. VASP, in r²SCAN+rVV10 without spin, then relaxed each glass's atoms and volume at 0 K. Springs kept the hot anions from pairing. So fast a quench leaves more disorder than a real glass has, and the composition may really crystallise or unmix.", "cell": "Number 1 of 6. One cell's values scatter about the glass's.", "atoms_in_the_cell": {"Al": 11, "O": 61, "Si": 17, "Y": 7}, "structure": {"method": "A learned potential's quench, last relaxed in r²SCAN+rVV10 by our DFT code.", "cubic_cell_side_angstrom": 10.743, "positions_angstrom": {"Al": [[9.36, 3.92, 8.41], [0.83, 10.47, 5.72], [1.61, 7.96, 7.9], [2.66, 2.27, 6.11], [9.14, 10.67, 9.64], [7.37, 7.76, 5.15], [2.64, 8.2, 5.12], [4.1, 6.78, 9.71], [9.43, 1.34, 4.21], [0.54, 10.25, 2.54], [4.71, 6.2, 1.48]], "O": [[3.69, 8.39, 10.44], [0.02, 7.29, 7.96], [7.99, 2.22, 1.62], [7.08, 1.44, 6.58], [3.18, 5.97, 0.54], [8.7, 5.15, 1.79], [5.73, 7.54, 4.44], [7.66, 0.98, 3.98], [5.33, 7.13, 8.22], [8.61, 7.76, 6.51], [6.42, 8.94, 6.52], [10.19, 0.03, 8.18], [3.65, 0.31, 10.23], [5.79, 9.85, 3.08], [3.35, 2.97, 9.76], [6.04, 3.58, 0.62], [8.05, 10.13, 1.87], [1.83, 2.65, 3.34], [7.67, 0.37, 8.78], [1.5, 1.02, 6.83], [9.27, 4.67, 10.07], [1.46, 7.6, 3.6], [10.55, 6.33, 5.48], [2.03, 10.0, 1.67], [3.8, 1.52, 5.03], [10.43, 3.28, 1.27], [10.12, 0.95, 2.55], [5.34, 1.68, 2.51], [0.53, 5.7, 0.94], [3.72, 3.2, 7.15], [1.42, 8.89, 6.23], [8.98, 9.12, 10.36], [5.31, 4.64, 5.15], [1.54, 3.54, 5.75], [6.59, 3.61, 3.29], [6.29, 5.93, 2.52], [9.89, 0.24, 5.49], [3.92, 8.0, 6.38], [10.38, 8.9, 1.87], [2.43, 6.34, 5.4], [10.04, 2.93, 4.4], [2.48, 2.01, 1.12], [3.61, 9.31, 4.15], [9.7, 1.13, 10.7], [2.75, 6.65, 8.45], [5.09, 4.63, 8.66], [4.6, 9.7, 8.29], [1.3, 10.68, 4.07], [5.49, 1.94, 8.66], [7.99, 9.27, 4.43], [1.98, 9.38, 8.85], [4.22, 7.7, 2.29], [8.17, 6.51, 4.13], [7.77, 3.12, 8.59], [0.92, 4.95, 3.59], [10.49, 2.71, 8.0], [5.58, 6.41, 10.73], [4.16, 4.85, 2.69], [9.07, 5.3, 7.42], [1.38, 1.34, 9.48], [8.07, 7.58, 1.59]], "Si": [[0.83, 3.44, 4.32], [1.06, 6.29, 4.51], [8.9, 8.9, 1.2], [6.44, 2.69, 1.88], [5.12, 8.5, 7.35], [2.7, 1.6, 10.35], [0.48, 1.3, 8.15], [9.53, 1.9, 1.32], [5.54, 4.85, 3.57], [7.91, 6.32, 2.59], [7.35, 10.24, 3.31], [7.02, 1.74, 8.18], [9.95, 4.81, 0.8], [9.76, 6.66, 6.88], [3.45, 9.64, 9.45], [4.44, 3.16, 8.6], [4.89, 8.55, 3.51]], "Y": [[3.2, 0.79, 2.94], [2.0, 7.84, 1.33], [5.83, 2.18, 4.91], [4.02, 5.71, 6.82], [2.16, 4.16, 1.63], [8.29, 10.1, 6.7], [6.88, 4.93, 9.96]]}}, "density": {"method": "The volume that VASP's r²SCAN+rVV10 gave after the learned potential's quench.", "known_error": "It was 4% from the measured density (root mean square) in 45 oxide glasses and dense films.", "g_per_cm3": 3.18}, "thermal_conductivity": {"method": "Calculated by the harmonic theory of Allen and Feldman, in r²SCAN+rVV10 without spin, by our plane-wave PAW DFT code. That relaxed the cell's atoms again at its volume, to 0.003 eV/Å, and found its force constants by perturbation theory, at 500 eV and Γ. They were interpolated to 4×4×4 wavevectors, with the long-ranged forces of the Born charges. A mode's diffusivity sums its couplings to the others by the heat flux, and we gave that sum's delta function a Gaussian's standard deviation of 1.5 meV, which is four spacings of the lower half of the modes. The modes have Bose–Einstein statistics, and the structure is frozen at every temperature. Anharmonicity, the long free paths of sound waves, any electrons' heat and a film's interfaces are left out.", "known_error": "It usually reads low, and it failed its check on films. For about 55 bulk oxide glasses at room temperature, it gave a median 0.8 of the measured value, and 0.65 to 1.1 for eight in ten. About a quarter of those were measured as diffusivities, which we multiplied by our own heat capacities. For 19 oxide and nitride films the median was 0.8 too, but that range was 0.5 to 1.6, and it predicted the changes between one laboratory's films no better than assuming none. In–Zn and In–Ga–Zn oxides read 0.45 to 0.75, and no oxide of Hf or Zr could be checked. Other temperatures are nearly unchecked, and the cold values can be much lower still, as Si₃N₄'s was at 100 K.", "at_300_k_w_per_m_k": 0.866, "along_x_y_and_z_at_300_k_w_per_m_k": [0.875, 0.876, 0.847], "by_temperature_w_per_m_k": {"100 K": 0.421, "150 K": 0.592, "200 K": 0.714, "250 K": 0.801, "300 K": 0.866, "400 K": 0.953, "500 K": 1.01, "600 K": 1.04}}, "dielectric_response": {"method": "Perturbation theory in r²SCAN+rVV10 by our DFT code, on a shifted 2×2×2 mesh, with the ions' part from the harmonic modes at Γ. One soft mode can dominate that part in a cell.", "known_error": "These weren't themselves checked against measurements. In 356 oxide cells both constants were a median 2% above those of a method in VASP, whose static constant erred by about 25% against measured oxides. That one was 1.6 to 1.8 times too high for five of nine films with much La or Zr, and only 0.4 to 0.6 of the four highest measured constants, those of Nb₂O₅, SrTa₂O₆, LaLuO₃ and a bismuth borate.", "electronic_dielectric_constant": 2.7, "static_dielectric_constant": 7.45, "mean_born_charges_e": {"Al": 2.72, "O": -1.8, "Si": 3.2, "Y": 3.63}}, "run_times": ["r²SCAN+rVV10 relaxation, perturbation theory with a field and Allen–Feldman sums in our DFT code (96 atoms): 403 s on 16 vCPUs (AMD EPYC)."]}